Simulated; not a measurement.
{"formula": "Tl2Cu2US4", "space_group": "C2/m", "property": "effective masses", "method": {"name": "r²SCAN without spin–orbit coupling or phonons, as the bare bands' conductivity masses, averaged over each edge's carriers at 300 K", "program": "The DFT code and BoltzTraP2 26.3.1"}, "notes": ["A carrier's mass is the harmonic mean over directions.", "The distance to the next band is the least at one k-point, among the states within 0.1 eV of the edge.", "A density-of-states mass is that of one band with both spins which would hold as many carriers.", "The moments are held in their order, which a real crystal may have lost at 300 K. Another order, even of nearly the same energy, can halve or double a heavy mass.", "Values are capped at 50 mₑ. A heavier mass is only rough, and the interpolation's noise can make it far too light.", "In reality an actinide's 5f bands are much changed by spin–orbit coupling and by correlation, which are left out, so the figures for any edge that is made of them are only a rough guide.", "Coordinates of k are in the reciprocal axes of the conventional cell.", "The remaining notes are on the crystal's structure and ground state.", "A partly filled 5f shell has several states in r²SCAN, and a calculation can end in one that is up to 0.1 eV per atom above the lowest, with another gap and another ranking of the magnetic orders.", "The ground state's moments on uranium are the spins alone, without the orbital moments that spin–orbit coupling brings. The real moments on uranium, and their order, may be quite different, or they may vanish.", "r²SCAN puts the filled 5f levels of uranium too high and the empty ones too low, so the real gap may be much wider than r²SCAN's.", "The ground state's two gaps alone don't show whether spin–orbit coupling has inverted the bands.", "With spin–orbit coupling a gap in r²SCAN is usually too narrow, unless the bands are inverted, so it needn't be nearer the real one than the gap without.", "r²SCAN can choose the wrong magnetic order, or give one to a crystal that really has none."], "caution": "Some of these results are doubtful; see the notes after them.", "structure": {"cell": {"a": 14.298, "b": 3.959, "c": 7.68, "beta": 109.27}, "sites": [["Tl", "4i", 0.1392, 0, 0.5731], ["Cu", "4i", 0.3176, 0, 0.0137], ["U", "2a", 0, 0, 0], ["S", "4i", 0.1983, 0, 0.1667], ["S", "4i", 0.4756, 0, 0.2275]], "relaxed_in": "r²SCAN", "starting_structure": "a calculated one from the Alexandria database"}, "values": {"electron_mass_mₑ": 3.2, "electron_masses_by_direction_mₑ": {"at 8° from a": 2.4, "along b": 3.1, "at 8° from the normal to the ab plane": 5.4}, "electron_density_of_states_mass_mₑ": 4.3, "effective_density_of_conduction_states_at_300_K_per_cm3": 2.2e+20, "conduction_bottom_at": "near k = (1, 0.4, 0)", "distance_to_the_next_conduction_band_of_its_spin_eV": 0.07, "distance_to_the_conduction_bottom_of_the_other_spin_eV": 0.44, "hole_mass_mₑ": 1.6, "hole_masses_by_direction_mₑ": {"along b": 0.56, "along c": 9.8, "normal to the bc plane": "over 50"}, "hole_density_of_states_mass_mₑ": 2.4, "effective_density_of_valence_states_at_300_K_per_cm3": 9.4e+19, "valence_top_at": "zone-boundary point k = (0, 0, 0.5)", "distance_to_the_next_valence_band_of_its_spin_eV": 0.43, "distance_to_the_valence_top_of_the_other_spin_eV": 0.68}, "ground_state": {"method": "r²SCAN", "program": "dft", "energy_above_hull_meV_per_atom": 0, "magnetic_order": "ferromagnetic", "kind_of_order_is_decided_in_this_method": false}, "notes_on_the_results": {"notes": ["Spin–orbit coupling, which is left out, takes much of r²SCAN's gap, so the real masses may be far from these, and even several times lighter.", "Holes, whose edge lies at the zone-boundary point k = (0, 0, 0.5): 0.56 mₑ along b, 9.80 along c and 83 normal to the bc plane, with a harmonic mean of 1.58. Their density-of-states mass, that of one band with both spins which would hold as many carriers as all their valleys do, is 2.42 mₑ. At the edge's own wavevector, the next band of its spin lies 0.55 eV lower. Among the states within 0.1 eV of the edge, that vertical distance falls to about 0.43 eV. The other spin's edge lies about 0.68 eV lower.", "HSE06 puts the conduction bottom at zone-boundary point k = (0.5, 0.5, 0), so the electrons' masses may differ from these.", "The gap of these bands, 0.37 eV, is well under HSE06's, 1.92, so their edges may be other states than the real ones, or have other shapes.", "The remaining notes are on the crystal's structure and ground state.", "The magnetic order is undecided, since the lowest states are too close to rank with confidence.", "The gap depends on the order: in r²SCAN and on the same k-points, another state, with opposed spins and no net moment, has a gap that is 0.09 eV wider."], "on_the_method": {"known_error": "We have no test on magnets or on bands as narrow as its electrons', whose masses depend strongly on the functional, and whose real carriers often hop as small polarons."}}, "run_times": {"this_property": ["r²SCAN single point with band energies, 5 runs (9 atoms, 240 k-points, spin-polarised): from 15 s (bands at 86 k-points) to 65 s (bands at 320 k-points) on 16 vCPUs, summing to 3.5 min.", "BoltzTraP2, band interpolation and Boltzmann transport (9 atoms, 7 bands, 597 irreducible k-points): 7 s on 4 vCPUs (AMD EPYC).", "Together these used 56 vCPU-minutes."]}}